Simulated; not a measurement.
{"formula": "SrTeCl6", "space_group": "R-3", "property": "orbital make-up of the electronic states", "method": {"name": "r²SCAN+rVV10, with Löwdin's projections of the states", "program": "our DFT code", "known_error": "In our tests on 61 crystals, our DFT code and VASP agreed within 0.05 eV on a centre and 1 point on a share nine times in ten, but another choice of orbitals often changes a share by 10 to 60% of itself, and typically moves a centre by 0.1 eV, or by 0.3 for an early metal's d and 0.7 for a metal's p."}, "notes": ["Our DFT code projects the states on free atoms' orbitals, made orthogonal by Löwdin's method, and our own script averages over energy, so counts and shares are approximate.", "A shell's centre is the mean energy of the middle 80% of its filled states, over all its element's atoms, and its marks are the means around their 10% and 90% points. Its count includes its share of the bonds, so a formally empty shell has one too.", "Energies are from the valence-band top, and states are counted down to −17 eV. A shell may have gaps between its marks, so its centre is a mean and needn't be a level. Weight in a distant band can pull a mark far out, and the centre too.", "The shares of the highest filled and the lowest empty state are means over any states that are degenerate with them. Those within 0.3 eV can differ, since a flatter band nearby can outweigh that state.", "The rest of the states lies in shells that aren't named, such as most elements' outer s, or in no orbital, as between the atoms. Most metals' empty p shells aren't projected on, so their neighbours' counts and shares take in part of that weight.", "The empty d shell of Sr is projected on for the shares, and not for the counts.", "The d shell of Sr is wide enough to take in part of the neighbours' states, so its weight in the filled states can be too high.", "These states are calculated without spin–orbit coupling, which would split Te 5p.", "The remaining notes are on the crystal's structure and ground state.", "The gap of a halide in r²SCAN+rVV10 is typically 25 to 35% too narrow, by our tests.", "With spin–orbit coupling a gap in r²SCAN+rVV10 is usually too narrow, so it needn't be nearer the real one than the gap without."], "values": {"filled_shells": {"Te 5s": {"electrons_per_atom": 2.0, "centre_eV": -10.32, "lower_mark_eV": -15.4, "upper_mark_eV": -0.2}, "Te 5p": {"electrons_per_atom": 2.5, "centre_eV": null, "lower_mark_eV": null, "upper_mark_eV": -4.4}, "Cl 3p": {"electrons_per_atom": 5.5, "centre_eV": -1.81, "lower_mark_eV": -4.0, "upper_mark_eV": -0.7}}, "shares_within_0.3_eV_of_the_valence_band_top_percent": {"Cl 3p": 81, "Te 5s": 16, "Sr 4d": 2, "the rest": 1}, "shares_within_0.3_eV_of_the_conduction_band_bottom_percent": {"Te 5p": 51, "Cl 3p": 32, "Sr 4d": 7, "the rest": 10}, "shares_of_the_highest_filled_state_percent": {"Cl 3p": 82, "Te 5s": 16, "the rest": 1}, "shares_of_the_lowest_empty_state_percent": {"Te 5p": 50, "Cl 3p": 26, "Sr 4d": 13, "the rest": 10}}, "structure": {"cell": {"a": 6.564, "c": 18.426}, "sites": [["Sr", "3a", 0, 0, 0], ["Te", "3b", 0, 0, 0.5], ["Cl", "18f", -0.0026, 0.3668, 0.0879]], "relaxed_in": "r²SCAN+rVV10", "starting_structure": "a calculated one from the Alexandria database"}, "ground_state": {"method": "r²SCAN+rVV10", "program": "our DFT code", "energy_above_hull_meV_per_atom": 67, "magnetic_order": "none"}, "notes_on_the_results": {"notes": ["Part of Te 5p lies far down, among the s bands, which pull its lower mark down to −14.3 eV, and can pull its centre too, which comes out at −5.68 eV, so neither is given as a value."]}, "run_times": {"this_property": ["Our DFT code, r²SCAN+rVV10 single point with density of states, 2 runs (8 atoms, 5×5×5 k-mesh, 10×10×10 k-mesh for the density of states): 16 to 22 s each on 16 vCPUs (Intel Xeon).", "Of these, the runs added for the analysis of the shells (methods run: r²SCAN+rVV10) used 5.9 vCPU-minutes.", "Of these, the runs added for the analysis of the band edges (methods run: r²SCAN+rVV10) used 4.3 vCPU-minutes.", "A calculation may also rest on runs that weren't added for it."]}}